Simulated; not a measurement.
{"formula": "Hf3N4", "space_group": "C2/m", "property": "point defect", "of": {"defect": "Co on Hf's site", "site": ["Hf", "4i", 0.2272, 0, 0.7262]}, "method": {"name": "HSE06 supercell at one k-point, with the atoms held where r²SCAN left them after a search in PBEsol, and corrected for its size", "program": "VASP 6.6.1, with our DFT code for the band gap and the permittivities, and pydefect 0.10.1 for the correction", "known_error": "Twelve levels of V to Ni in five semiconductors, none an oxide or halide, lay 0.2 eV too near the valence band on average and up to 0.75."}, "notes": ["VASP then ran HSE06 on six of the defect's structures and on the perfect cell, with the atoms held. Those are the states that were stable in r²SCAN or might become so, with any other spin that lay lowest in PBEsol but that neither of the two could hold, and the hybrid hasn't tested any other charge. The valence-band top is the perfect cell's highest level, moved by r²SCAN's step from its k-point to the true top, and the gap of 1.9 eV is HSE06's by our DFT code. These values leave out spin–orbit coupling, which hardly changes the ground state's gap.", "Where Co has a partly filled d or f shell, its levels are less sure, since its structures and spins come from semilocal functionals, and a hybrid too can misplace such a shell.", "The remaining notes are on the crystal's structure and ground state.", "The gap in r²SCAN is typically 20 to 30% too narrow, by our tests."], "caution": "Some of these results are doubtful; see the notes after them.", "structure": {"cell": {"a": 10.579, "b": 3.201, "c": 5.631, "beta": 105.48}, "sites": [["Hf", "2a", 0, 0, 0], ["Hf", "4i", 0.2272, 0, 0.7262], ["N", "4i", 0.1547, 0, 0.3401], ["N", "4i", 0.3799, 0, 0.1098]], "relaxed_in": "r²SCAN", "starting_structure": "a calculated one from the Open Quantum Materials Database"}, "values": {"host_band_gap_eV": 1.89, "stable_charges": [3, 2, -1, -2], "further_charges_may_be_stable": true, "transition_levels": [{"charges": "+3/+2", "above_valence_band_eV": 0.55, "below_conduction_band_eV": 1.34}, {"charges": "+2/-1", "above_valence_band_eV": 0.73, "below_conduction_band_eV": 1.16}, {"charges": "-1/-2", "above_valence_band_eV": 0.93, "below_conduction_band_eV": 0.95}]}, "ground_state": {"method": "r²SCAN", "program": "our DFT code", "energy_above_hull_meV_per_atom": 0, "magnetic_order": "none"}, "notes_on_the_results": {"notes": ["Charges from +3 to −3 were calculated, in a supercell of 63 atoms whose images lie 9.6 Å apart. There, at one mean-value k-point, away from Γ, VASP relaxed 39 defect structures with PBEsol, and then, with r²SCAN, the best at each charge that the defect held. A relaxation stops, often at its first step in the second functional, once it is predicted to gain under 4 meV more in the first or 8 meV in the second, and that gain is counted. One that runs out of steps may have up to 50 meV left. The size correction (after Kumagai and Oba) uses a static permittivity of 31 to 64 by axis. Of two sites it is on the one that is lowest at a charge of −1, by 0.46 eV in PBEsol. Its other charges were started only there, and on another site its levels may differ.", "As the Fermi level rises through the gap, the defect's charge goes from +3 to +2, then −1, then −2. (+3/+2) lies 0.55 eV above the valence-band top and 1.34 eV below the conduction-band bottom. (+2/−1) lies 0.73 eV above the valence-band top and 1.16 eV below the conduction-band bottom. It takes more than one electron at once (negative U), and there the charge +1 lies 0.72 eV higher and 0 lies 0.06 eV higher. (−1/−2) lies 0.93 eV above the valence-band top and 0.95 eV below the conduction-band bottom.", "Counting from the valence-band top, the study from r²SCAN's energies, in the same gap, has (+3/0) at 0.57 eV; (0/−1) at 0.87 eV; (−1/−2) at 1.52 eV.", "At a charge of −1, it has 6 N at 1.98 to 2.38 Å, where Hf had 6 N at 2.10 to 2.33 Å. At a charge of −2, with three unpaired electrons and 88% of the atoms' spin on one Co, it has 4 N at 2.00 to 2.33 Å, where Hf had 6 N at 2.10 to 2.33 Å (of which 2 N are now 2.62 Å away), and lies 0.4 Å off the site. At a charge of +2, with one unpaired electron and 76% of the atoms' spin on two N, it has 6 N at 1.86 to 2.35 Å, where Hf had 6 N at 2.10 to 2.33 Å, and lies 0.4 Å off the site, and 2 N atoms have moved 0.7 to 0.8 Å towards the defect's site, and two N have formed a bond of 1.37 Å. At a charge of +3, it has 6 N at 1.84 to 2.32 Å, where Hf had 6 N at 2.10 to 2.33 Å, and lies 0.5 Å off the site, and 2 N atoms have moved 0.8 Å towards the defect's site, and two N have formed a bond of 1.26 Å.", "At a charge of +3, HSE06 leaves a force of 1.8 eV/Å, net of any in the perfect cell, on an atom, so that state might gain up to some tenths of an eV by relaxing.", "No charge more positive than +3 was calculated, though it may reach one, so a level may be missing. Only the nearest neighbours are listed, so longer bonds may be left out.", "In r²SCAN another spin lay about as low at a charge of 0, −1 and −2. The hybrid may not have been run with that spin, so such a charge may be more stable than it seems here."]}, "run_times": {"this_property": ["Our DFT code, r²SCAN single point (7 atoms, 108 k-points): 7 s on 4 vCPUs (Intel Xeon).", "Our DFT code, HSE06 single point with band energies (7 atoms, 196 k-points, bands at 4 k-points): 2.3 min on 16 vCPUs (Intel Xeon).", "Our DFT code, r²SCAN single point with band energies (7 atoms, 225 k-points, bands at 4 k-points): 10 s on 4 vCPUs (Intel Xeon).", "Our DFT code, r²SCAN DFPT Γ-point phonons, permittivity and Born charges with their ground state (7 atoms, 240 k-points, further k-points of its own for the field's response): 59 s on 16 vCPUs (AMD EPYC).", "pydefect, finite-size charge corrections, 49 runs: 2 to 4 s each on 4 vCPUs, summing to 2.2 min.", "Its runs, timed or not, include those on the perfect crystal, and the semilocal search for the defect's structures."]}}